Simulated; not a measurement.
{"formula": "YBiF6", "space_group": "Fm-3m", "property": "spin–orbit splittings at the band edges", "method": {"name": "r²SCAN with spin–orbit coupling", "program": "dft", "known_error": "In our tests on 11 semiconductors with no atom heavier than tellurium, r²SCAN's split-off energies were typically 5% under the measured ones (in Carrier and Wei, arXiv:cond-mat/0403409), while its gaps are usually too narrow, and its spin splittings have had only one test against measurement (Sakano et al., arXiv:1205.3005)."}, "notes": ["The bands, and so the gap, were made self-consistent with spin–orbit coupling, with no atom moved.", "The crystal has an inversion, which with time reversal keeps every level twofold, so no band's spins are split.", "The remaining notes are on the crystal's structure and ground state.", "Without spin–orbit coupling, the gap in r²SCAN of a compound of Pb, Bi or Po can be far wider than the real one, as it is in PbTe and Bi₂Te₃.", "With spin–orbit coupling a gap in r²SCAN is usually too narrow, so it needn't be nearer the real one than the gap without."], "structure": {"cell": {"a": 8.882}, "sites": [["Y", "4a", 0, 0, 0], ["Bi", "4b", 0.5, 0.5, 0.5], ["F", "24e", 0.245, 0, 0]], "relaxed_in": "r²SCAN", "starting_structure": "a calculated one from the Alexandria database"}, "values": {"r²SCAN_gap_without_the_coupling_eV": 6.04, "r²SCAN_gap_with_the_coupling_eV": 4.78, "valence_top_at": "L", "conduction_bottom_at": "L", "valence_spin_splitting_meV": 0, "valence_spin_splitting_coefficient_α_eV_Å": 0, "conduction_spin_splitting_meV": 0, "conduction_spin_splitting_coefficient_α_eV_Å": 0}, "ground_state": {"method": "r²SCAN", "program": "dft", "energy_above_hull_meV_per_atom": 117, "magnetic_order": "none"}, "notes_on_the_results": {"notes": ["Without the coupling, the conduction edge at L has three levels within 496 meV. With it, the second pair of levels there lies 1.87 eV higher than the first, and the third 2.34 eV higher. The closest fit to one threefold level has a split-off energy of 2.06 eV. That doesn't count as a value, since levels so far apart may be unrelated, and fit by chance.", "Without the coupling, the valence edge isn't a threefold level that lies clear of the other bands, so it gets no split-off energy.", "The remaining notes are on the crystal's structure and ground state.", "The crystal's relaxation began in space group R-3 with 8 atoms in the primitive cell, and ended within 0.03 Å of the higher symmetry of space group Fm-3m."]}, "run_times": {"this_property": ["r²SCAN+SOC single point with band energies (8 atoms, 4×4×4 k-mesh, with a search for the band edges over many further k-points): 11 s on 16 vCPUs (AMD EPYC)."]}}